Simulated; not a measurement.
{"material": "amorphous SiO₂/largely crystalline HfO₂ with an oxide layer of 75% Pb and 25% Sr", "family": "dipole layers between amorphous silica and largely crystalline hafnia", "design": {"dopant": "Pb", "codopant": "Sr", "share": 25}, "added_cations_1e14_per_cm2": {"Pb": 5.44, "Sr": 1.81}, "method": "Learned potentials made this structure. NEP89 quenched the two films, and PET-MAD relaxed them, and then, with every mass set to 25 u, melted the middle of the stack at 5000 K, held it at 3200 K for 4.5 ps, cooled it to 1400 K in 9 ps and then to 100 K, and relaxed it. r²SCAN at 500 eV (PAW, Γ point, dipole correction) then relaxed it for up to 12 steps, towards 0.12 eV/Å. Atoms tagged 0 stayed where the potentials put them, and those tagged 2 moved as one body. The undoped stacks' and crystalline oxides' values were calculated beforehand in the DFT code, with the same PAW files. A threshold shift is the vacuum step of a blank, which is the same stack with a layer of HfO₂, less this stack's.", "check_against_measurements": "This method missed its check: for six elements, differences between mean shifts were 0.32 V off, where 0.25 was allowed and predicting no change gives 0.44. That supports a large change's direction, and not its size. The other quantities are unchecked. No measured shift was compared for Pb. Measured with Sr alone, in other stacks: the most negative of five caps of unknown dose (Kirsch et al., Applied Physics Letters, 2008), whose shifts were 0.25 to 0.6 V in size (Sivasubramani et al., VLSI Symposium 2007).", "limits": "There is no silicon channel, gate metal or fixed charge, and the layer was put at the interface by hand. The potentials have no explicit long-range electrostatics. PET-MAD's energies favour large dipoles more than r²SCAN's do, so it probably exaggerates differences between layers. The slab's free faces can set its gap. The melt's height is fixed by an assumed volume for each oxide, which the added thickness mostly repeats.", "note": "This is one small glass. Its step scatters from glass to glass by 0.6 to 1.2 V, depending on the layer, so only the mean of many is a prediction. A state's shares are as the DFT code divides it among the atoms, and another division would give other shares.", "zero_of_the_shifts": "The blank only adds HfO₂ to HfO₂, which should shift nothing, yet its vacuum step lies 0.26 ± 0.05 V from that of the stack with no layer, for an unknown cause. So the zero of these shifts is unsure by about that much, and those from the blank were mostly more negative than the measured ones.", "threshold_shift_of_all_cells_V": {"mean": -1.01, "standard_error": 0.082, "cells": 128, "mean_from_the_stack_with_no_layer": -0.745}, "r2SCAN": {"vacuum_step_hafnia_less_silica_eV": -1.492, "slab_gap_eV": 3.141, "highest_filled_state_shares": {"O": 0.7, "Si": 0.01, "Hf": 0.02, "Pb": 0.27, "Sr": 0.0}, "lowest_empty_state_shares": {"O": 0.38, "Si": 0.01, "Hf": 0.04, "Pb": 0.54, "Sr": 0.02}, "threshold_shift_V": -0.126, "largest_force_left_eV_per_angstrom": 0.086, "dopants": {"Pb": {"effective_coordination_number": 3.29, "oxygen_bond_angstrom": 2.334, "share_of_its_oxygens_on_Si": 0.27, "share_of_its_oxygens_on_Hf": 0.73}, "Sr": {"effective_coordination_number": 4.63, "oxygen_bond_angstrom": 2.537, "share_of_its_oxygens_on_Si": 0.1, "share_of_its_oxygens_on_Hf": 0.9}}, "Si_O_Si_bridges": 44, "oxygens_on_one_Si": 8, "O_O_bonds": 0}, "structure_from_the_learned_potentials": {"cell_angstrom": [10.5, 10.5, 30.0], "elements": "O O O O Si O Si O O O O O Si O O Si Si Si O Si Si O O O Si O Si O O Si O O O Si O O O O O Si Si O O Si O O O O O Si Si O O O O O O Si Si O Si O O O Si Si O O Si O O Si O O Hf Hf O O O O O O O O O Hf Hf O Hf O Hf Hf Hf Hf O O Hf O Hf O O O O O O O O Hf Hf O Hf Hf Hf O O O Hf O O O O O O Hf O Hf O O O O O O Hf Hf O O O Hf O O O O Hf Hf O Pb O Pb Pb Pb O O Pb Pb O O O Sr Sr O", "tags": "1011000011011110101110010000111011011111000100010111010000001110010100101121121211222112121112222122121112122222112222212112111112122121111222121111111111111111", "positions_angstrom": [[2.969, 8.015, 10.515], [8.443, 6.073, 7.975], [8.578, 3.104, 12.103], [5.759, 10.261, 12.203], [9.724, 2.888, 8.456], [2.887, 0.908, 8.161], [4.263, 3.494, 7.128], [10.034, 6.24, 5.965], [0.683, 9.217, 10.294], [2.387, 10.222, 11.931], [4.219, 4.968, 6.462], [9.515, 6.187, 10.487], [3.463, 1.792, 9.4], [4.357, 5.786, 10.67], [0.38, 4.002, 11.42], [7.697, 0.242, 5.986], [2.015, 1.316, 12.015], [8.454, 5.959, 6.342], [6.468, 2.11, 11.119], [9.516, 3.4, 17.129], [5.83, 6.157, 11.245], [3.634, 6.554, 8.323], [2.22, 6.694, 6.159], [0.369, 1.521, 12.148], [1.938, 1.7, 7.074], [7.77, 4.581, 5.751], [6.352, 8.117, 6.245], [4.83, 7.526, 6.101], [7.644, 4.202, 9.831], [5.964, 0.592, 10.807], [1.235, 7.926, 12.569], [3.028, 2.708, 6.372], [8.903, 8.758, 9.086], [8.198, 5.754, 9.544], [8.655, 2.882, 7.269], [9.528, 2.068, 9.88], [5.61, 7.486, 12.144], [6.386, 4.761, 11.971], [2.395, 2.036, 10.582], [9.97, 2.624, 11.378], [7.491, 9.409, 8.629], [9.236, 10.458, 5.542], [0.541, 7.594, 8.06], [1.813, 8.804, 11.378], [6.641, 9.567, 5.513], [3.904, 3.24, 8.721], [10.012, 4.357, 9.091], [6.864, 10.068, 9.958], [6.643, 8.289, 7.828], [3.161, 6.539, 9.868], [7.233, 3.533, 11.27], [5.74, 8.839, 14.406], [7.672, 0.173, 7.62], [9.374, 3.755, 18.728], [0.144, 10.117, 7.827], [0.609, 8.67, 5.658], [5.844, 3.1, 6.957], [0.024, 8.908, 8.908], [0.727, 7.261, 6.459], [7.322, 1.73, 5.434], [0.276, 5.142, 10.272], [2.812, 1.964, 13.233], [1.734, 5.755, 10.026], [1.306, 0.767, 5.902], [0.179, 10.134, 6.197], [6.241, 8.817, 12.874], [0.671, 2.4, 7.875], [6.926, 6.598, 10.121], [3.73, 6.478, 6.726], [7.495, 7.1, 5.7], [4.615, 0.842, 9.99], [7.357, 3.101, 6.34], [9.64, 7.862, 15.216], [2.218, 9.358, 20.675], [7.454, 7.124, 24.138], [0.525, 10.49, 20.013], [4.736, 8.767, 20.96], [8.602, 1.874, 24.566], [6.0, 7.581, 18.471], [8.928, 3.625, 22.753], [3.963, 0.185, 18.248], [7.631, 8.475, 20.518], [3.352, 5.37, 24.564], [0.954, 3.621, 22.56], [0.915, 8.873, 24.519], [3.859, 0.093, 20.262], [2.884, 9.243, 17.383], [8.603, 8.872, 24.566], [8.526, 3.887, 20.452], [6.202, 3.626, 22.554], [7.629, 8.03, 15.075], [6.079, 7.134, 20.406], [2.525, 7.406, 20.645], [7.454, 3.624, 24.14], [3.358, 8.877, 24.563], [6.161, 8.875, 24.508], [4.794, 8.876, 23.033], [7.292, 2.32, 20.302], [10.045, 8.874, 23.044], [3.357, 1.874, 24.562], [7.942, 3.249, 16.624], [3.673, 3.624, 22.745], [8.965, 7.522, 18.394], [4.286, 6.015, 20.407], [5.566, 4.721, 17.614], [3.678, 7.125, 22.753], [9.787, 1.664, 20.932], [4.793, 1.876, 23.033], [7.457, 0.123, 24.139], [0.913, 1.876, 24.521], [10.045, 1.875, 23.045], [2.207, 3.623, 24.143], [7.878, 0.464, 20.665], [1.104, 9.792, 18.185], [8.926, 7.127, 22.748], [6.157, 5.375, 24.51], [2.207, 7.124, 24.144], [6.204, 7.123, 22.552], [0.956, 7.127, 22.559], [9.956, 5.238, 21.029], [3.677, 0.127, 22.746], [0.88, 6.864, 19.78], [6.413, 0.012, 19.334], [2.212, 0.124, 24.145], [2.218, 9.594, 15.569], [9.41, 7.123, 20.271], [2.683, 5.009, 17.637], [4.563, 1.828, 20.872], [7.744, 9.46, 16.483], [0.909, 5.378, 24.511], [9.02, 10.413, 19.099], [8.599, 5.377, 24.563], [4.791, 5.374, 23.035], [4.179, 6.226, 17.912], [6.161, 1.877, 24.507], [7.521, 5.655, 20.327], [7.022, 6.154, 15.245], [6.493, 4.383, 15.935], [10.102, 8.918, 21.002], [8.93, 0.124, 22.754], [0.956, 0.123, 22.564], [6.205, 0.123, 22.553], [7.518, 9.014, 18.39], [10.041, 5.377, 23.039], [10.391, 2.119, 16.784], [10.331, 6.462, 13.56], [5.242, 3.096, 15.19], [3.156, 7.797, 14.301], [2.18, 3.448, 20.43], [0.451, 6.801, 17.048], [10.233, 4.709, 16.42], [7.829, 8.57, 13.104], [4.404, 1.139, 14.488], [1.902, 4.031, 15.748], [2.071, 1.31, 20.079], [3.143, 7.769, 18.808], [1.62, 6.127, 14.889], [5.693, 2.22, 18.497], [10.286, 10.335, 16.179], [3.874, 7.536, 16.47]]}, "structure_after_r2SCAN": {"cell_angstrom": [10.5, 10.5, 30.0], "elements": "O O O O Si O Si O O O O O Si O O Si Si Si O Si Si O O O Si O Si O O Si O O O Si O O O O O Si Si O O Si O O O O O Si Si O O O O O O Si Si O Si O O O Si Si O O Si O O Si O O Hf Hf O O O O O O O O O Hf Hf O Hf O Hf Hf Hf Hf O O Hf O Hf O O O O O O O O Hf Hf O Hf Hf Hf O O O Hf O O O O O O Hf O Hf O O O O O O Hf Hf O O O Hf O O O O Hf Hf O Pb O Pb Pb Pb O O Pb Pb O O O Sr Sr O", "tags": "1011000011011110101110010000111011011111000100010111010000001110010100101121121211222112121112222122121112122222112222212112111112122121111222121111111111111111", "positions_angstrom": [[2.962, 8.026, 10.518], [8.443, 6.073, 7.975], [8.577, 3.119, 12.104], [5.769, 10.25, 12.226], [9.724, 2.888, 8.456], [2.887, 0.908, 8.161], [4.263, 3.494, 7.128], [10.034, 6.24, 5.965], [0.676, 9.196, 10.304], [2.37, 10.238, 11.939], [4.219, 4.968, 6.462], [9.506, 6.19, 10.483], [3.462, 1.792, 9.403], [4.351, 5.803, 10.677], [0.377, 4.013, 11.415], [7.697, 0.242, 5.986], [2.005, 1.332, 12.008], [8.454, 5.959, 6.342], [6.485, 2.095, 11.119], [9.426, 3.344, 17.293], [5.824, 6.161, 11.256], [3.634, 6.554, 8.323], [2.22, 6.694, 6.159], [0.365, 1.541, 12.154], [1.938, 1.7, 7.074], [7.77, 4.581, 5.751], [6.352, 8.117, 6.245], [4.83, 7.526, 6.101], [7.64, 4.2, 9.827], [5.963, 0.578, 10.824], [1.263, 7.933, 12.604], [3.028, 2.708, 6.372], [8.902, 8.762, 9.084], [8.187, 5.756, 9.545], [8.655, 2.882, 7.269], [9.529, 2.073, 9.881], [5.627, 7.473, 12.183], [6.372, 4.753, 11.965], [2.376, 2.034, 10.566], [9.966, 2.638, 11.377], [7.491, 9.409, 8.629], [9.236, 10.458, 5.542], [0.541, 7.594, 8.06], [1.811, 8.808, 11.395], [6.641, 9.567, 5.513], [3.904, 3.24, 8.721], [10.012, 4.357, 9.091], [6.845, 10.057, 9.954], [6.643, 8.289, 7.828], [3.158, 6.552, 9.87], [7.228, 3.53, 11.265], [5.679, 8.835, 14.453], [7.672, 0.173, 7.62], [9.239, 3.632, 18.905], [0.144, 10.117, 7.827], [0.609, 8.67, 5.658], [5.844, 3.1, 6.957], [0.024, 8.908, 8.908], [0.727, 7.261, 6.459], [7.322, 1.73, 5.434], [0.27, 5.153, 10.269], [2.819, 2.006, 13.203], [1.728, 5.766, 10.02], [1.306, 0.767, 5.902], [0.179, 10.134, 6.197], [6.228, 8.81, 12.931], [0.671, 2.4, 7.875], [6.914, 6.598, 10.123], [3.73, 6.478, 6.726], [7.495, 7.1, 5.7], [4.609, 0.853, 10.019], [7.357, 3.101, 6.34], [9.562, 7.872, 15.332], [2.144, 9.247, 20.925], [7.393, 7.016, 24.381], [0.462, 10.381, 20.26], [4.669, 8.661, 21.2], [8.541, 1.766, 24.809], [5.937, 7.476, 18.71], [8.867, 3.517, 22.996], [3.894, 0.13, 18.511], [7.559, 8.374, 20.743], [3.291, 5.262, 24.807], [0.893, 3.513, 22.804], [0.854, 8.765, 24.762], [3.784, -0.011, 20.523], [2.836, 9.209, 17.606], [8.542, 8.764, 24.81], [8.493, 3.766, 20.674], [6.142, 3.518, 22.797], [7.56, 8.041, 15.196], [6.022, 7.019, 20.642], [2.462, 7.302, 20.855], [7.393, 3.516, 24.383], [3.297, 8.769, 24.806], [6.101, 8.767, 24.751], [4.733, 8.768, 23.276], [7.241, 2.214, 20.578], [9.985, 8.766, 23.287], [3.296, 1.766, 24.805], [7.866, 3.233, 16.747], [3.612, 3.516, 22.988], [8.894, 7.423, 18.623], [4.226, 5.92, 20.636], [5.449, 4.643, 17.731], [3.617, 7.016, 22.996], [9.727, 1.559, 21.173], [4.732, 1.768, 23.276], [7.396, 0.014, 24.383], [0.852, 1.767, 24.764], [9.984, 1.767, 23.288], [2.146, 3.514, 24.386], [7.83, 0.338, 20.896], [1.064, 9.741, 18.43], [8.865, 7.019, 22.991], [6.096, 5.267, 24.753], [2.146, 7.016, 24.387], [6.143, 7.014, 22.795], [0.895, 7.019, 22.802], [9.91, 5.118, 21.262], [3.616, 0.019, 22.989], [0.809, 6.78, 20.002], [6.372, -0.077, 19.559], [2.151, 0.015, 24.388], [2.142, 9.571, 15.81], [9.344, 7.014, 20.495], [2.577, 5.057, 17.732], [4.492, 1.736, 21.118], [7.628, 9.373, 16.692], [0.848, 5.27, 24.755], [8.965, 10.302, 19.328], [8.539, 5.269, 24.806], [4.73, 5.265, 23.278], [4.12, 6.202, 18.073], [6.1, 1.769, 24.75], [7.477, 5.549, 20.563], [6.957, 6.178, 15.447], [6.429, 4.382, 16.063], [10.018, 8.82, 21.244], [8.869, 0.016, 22.997], [0.895, 0.015, 22.807], [6.144, 0.015, 22.796], [7.447, 8.906, 18.6], [9.98, 5.269, 23.282], [10.289, 2.063, 16.93], [10.308, 6.539, 13.634], [5.205, 3.203, 15.127], [3.104, 7.853, 14.491], [2.187, 3.34, 20.716], [0.381, 6.744, 17.225], [10.173, 4.662, 16.64], [7.808, 8.585, 13.215], [4.405, 1.255, 14.48], [1.819, 4.05, 15.864], [2.001, 1.212, 20.357], [3.072, 7.707, 19.018], [1.54, 6.148, 15.045], [5.643, 2.159, 18.79], [10.232, 10.272, 16.423], [3.874, 7.548, 16.663]]}, "run_times": ["melt and quench of 2 cells with the learned potential PET-MAD, 64 runs (160 atoms): 2,044 to 4,398 s each on 4 vCPUs (AMD EPYC, Intel Xeon).", "r²SCAN relaxation, 128 runs (160 atoms): 132 to 1,260 s each on 16 vCPUs (AMD EPYC, Intel Xeon).", "HSE06 single point, 4 runs (160 atoms): 402 to 963 s each on 16 vCPUs (AMD EPYC, Intel Xeon)."]}